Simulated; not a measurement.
{"reaction": "BCl2(OiPr) → BCl2 + OiPr", "what": "Loss of OiPr from dichloro(isopropoxy)borane as a radical, in the gas", "ligands": {"OiPr": "isopropoxo"}, "about": "Each species is calculated as one uncharged molecule in vacuum, in its lowest form found, whatever its form in a real solid, liquid or vapour. Molecules are chosen to fill series, and some have never been made.", "series": ["Loss of OiPr from MCl2(OiPr) as a radical, in the gas", "Loss of X from BCl2X as a radical, in the gas", "Loss of OiPr from B(OiPr)Z2 as a radical, in the gas", "Loss of OiPr from B(OiPr)ₙCl₃₋ₙ as a radical, in the gas"], "method": {"program": "The DFT code, in Gaussian basis sets, with all electrons and scalar relativity (X2C).", "structures": "Shapes, conformers and spins were searched with the learned potential OrbMol-v2. The lowest few of each spin were then relaxed in PBE0-D3(BJ), which also gave the harmonic vibrations. That used x2c-TZVPPall on C and H, and the energies' basis on other atoms.", "energies": "Single points on those structures, each with a search for lower electronic states, in x2c-TZVPPall (quadruple zeta from K on) with added diffuse functions, and with no counterpoise correction. Open shells are unrestricted, and so is a singlet where that lowers it. Each species has the spin that is lowest in ωB97M-V, which is the main method. ωB97M(2) is a double hybrid.", "CCSD(T)": "On restricted Hartree–Fock orbitals, in x2c-TZVPPall, plus MP2's change on going to x2c-QZVPPall with added diffuse functions. Hf to Hg instead have cc-pwCVTZ-PP and cc-pwCVQZ-PP, with core potentials. The valence is correlated, with any shells just under it, and the rest is frozen. It isn't extrapolated to a complete basis.", "thermal_terms": "An ideal gas at 1 bar, of rigid rotors with PBE0-D3(BJ)'s unscaled harmonic vibrations. The entropy of modes under about 100 cm⁻¹ is damped by Grimme's formula. Only one conformer counts, so entropies and free energies of floppy molecules are rough. All the methods share these terms, and the spin–orbit shift.", "charges_and_bond_orders": "Intrinsic charges and spin populations come from the DFT code's own form of intrinsic atomic orbitals, and bond orders are Wiberg–Mayer indices in similar orbitals.", "spin_orbit_coupling": "Only degenerate radicals' first-order lowering is counted, from their PBE0 orbitals, or for a free atom from the DFT code's built-in PBE atom."}, "check_against_measurements": "This reaction counts as unchecked, as the check had too few cases like it. On 36 measured main-group bond enthalpies (nearly all to H, halogens or alkyls, and none of them to Ga or In), ωB97M-V is off by a mean of 10 kJ/mol (3.1%), and passes the marks that were set beforehand.", "check_of_the_search": "Of 139 random reactions that were searched again, with 2.5 times the effort and other random starts, 0 of 263 species and 2 of 32 saddles came out over 4 kJ/mol lower. The largest fall in a barrier was 41 kJ/mol (13%). The reaction enthalpies moved by a mean of 0.1 kJ/mol (0.04%). That leaves out 1 whose repeat hadn't ended.", "products_less_reactants": {"enthalpy_at_298_K_kJ_per_mol": {"ωB97M-V": 579.8, "PBE0-D3(BJ)": 552.1, "r²SCAN-D4": 538.5, "ωB97M(2)": 580.8, "CCSD(T)": 577.7}, "agreement": "The 5 values agree on its sign. They span 42 kJ/mol, or 7% of ωB97M-V's.", "its_parts_kJ_per_mol": {"ωB97M-V electronic energy": 595.7, "spin–orbit shift": 0.0, "PBE0-D3(BJ) zero-point energy": -18.5, "heating to 298 K": 2.6}, "PBE0-D3(BJ)_entropy_at_298_K_J_per_mol_K": 183, "ωB97M-V_Gibbs_energy_at_1_bar_kJ_per_mol": {"298 K": 525, "500 K": 487, "700 K": 449}, "D3(BJ)_dispersion's_part_of_PBE0's_value_kJ_per_mol": 9.8}, "the_broken_bond_in_PBE0-D3(BJ)": {"ligand": "OiPr", "distances_Å": {"B–O": 1.329}, "bond_order": 1.22, "relaxed_force_constant_N_per_m": 697, "ligand's_intrinsic_charge_e": -0.12, "ligand's_Bader_charge_e": -0.76, "electronic_energy_to_part_the_unrelaxed_fragments_kJ_per_mol": 582, "their_relaxation_afterwards_kJ_per_mol": {"the rest": -6, "the ligand": -8}}, "ceilings_on_the_rate": {"method": "A rough ceiling, as no path was searched: the equilibrium constant, times the rate at which the two products would rejoin if every collision of hard spheres 5 Å across did so, and at most kT/h. A barrier to rejoining, a change of spin or the need to line up makes the real rate lower, perhaps by powers of ten. It's the forward rate alone, in the high-pressure limit, so a small molecule at a reactor's pressure can be far slower, and a surface far faster. The rates aren't checked against measurements, and an error of 10 kJ/mol changes one 8-fold at 300 °C. The methods share their entropies, whose error can be tenfold too, and isn't in the spread.", "200 °C": {"log10_of_the_rate_per_s": {"ωB97M-V": -44.5, "PBE0-D3(BJ)": -41.4, "r²SCAN-D4": -39.9, "ωB97M(2)": -44.6, "CCSD(T)": -44.3}, "spread_across_methods_in_powers_of_ten": 4.7, "in_ωB97M-V": {"set_by": "the products' parting", "ΔH_kJ_per_mol": 579, "log10_of_the_prefactor_of_exp(−ΔH/RT)_per_s": 19.4}}, "300 °C": {"log10_of_the_rate_per_s": {"ωB97M-V": -33.3, "PBE0-D3(BJ)": -30.8, "r²SCAN-D4": -29.6, "ωB97M(2)": -33.4, "CCSD(T)": -33.1}, "spread_across_methods_in_powers_of_ten": 3.9, "in_ωB97M-V": {"set_by": "the products' parting", "ΔH_kJ_per_mol": 578, "log10_of_the_prefactor_of_exp(−ΔH/RT)_per_s": 19.4}}, "400 °C": {"log10_of_the_rate_per_s": {"ωB97M-V": -25.5, "PBE0-D3(BJ)": -23.3, "r²SCAN-D4": -22.3, "ωB97M(2)": -25.5, "CCSD(T)": -25.3}, "spread_across_methods_in_powers_of_ten": 3.3, "in_ωB97M-V": {"set_by": "the products' parting", "ΔH_kJ_per_mol": 578, "log10_of_the_prefactor_of_exp(−ΔH/RT)_per_s": 19.3}}}, "species": [{"species": "BCl2(OiPr)", "name": "dichloro(isopropoxy)borane", "formula": "C3H7BCl2O", "spin": "singlet", "starts_relaxed": {"by the learned potential": 32, "by DFT, until clearly higher": 1}, "in_PBE0-D3(BJ)": {"bonds_to_the_centre": [{"ligand": "Cl", "count": 1, "distances_Å": {"B–Cl": 1.755}, "bond_order": 1.15, "relaxed_force_constant_N_per_m": 345, "ligand's_intrinsic_charge_e": -0.1}, {"ligand": "Cl", "count": 1, "distances_Å": {"B–Cl": 1.765}, "bond_order": 1.12, "relaxed_force_constant_N_per_m": 320, "ligand's_intrinsic_charge_e": -0.12}, {"ligand": "OiPr", "count": 1, "distances_Å": {"B–O": 1.329}, "bond_order": 1.22, "relaxed_force_constant_N_per_m": 697, "ligand's_intrinsic_charge_e": -0.12}], "angles_degrees": {"Cl–B–Cl": [118], "Cl–B–O": [118, 123]}, "centre's_charge_e": {"intrinsic": 0.34, "Bader": 2.18}, "dipole_moment_D": 2.76, "highest_filled_level_eV": -8.82, "orbital_gap_eV": 8.5, "zero_point_energy_kJ_per_mol": 278.4, "entropy_at_298_K_J_per_mol_K": 388, "strongest_harmonic_infrared_bands_[cm⁻¹,km/mol]": [[959, 102], [967, 280], [1364, 281], [1413, 107], [1429, 306]], "atoms_Å": "B 0.000 0.000 0.000; Cl 1.176 1.131 -0.645; Cl -0.218 -1.547 -0.822; C -0.974 -1.344 2.759; C -1.669 -0.466 1.744; C -2.677 0.471 2.364; O -0.686 0.351 1.083; H -0.450 -0.731 3.494; H -0.254 -2.005 2.275; H -1.706 -1.962 3.282; H -2.154 -1.090 0.989; H -2.195 1.113 3.103; H -3.139 1.103 1.605; H -3.462 -0.102 2.861"}}, {"species": "BCl2", "name": "boron dichloride", "formula": "BCl2", "spin": "doublet", "⟨S²⟩_in_ωB97M-V": 0.752, "starts_relaxed": {"by the learned potential": 8, "by DFT, until clearly higher": 3}, "in_PBE0-D3(BJ)": {"bonds_to_the_centre": [{"ligand": "Cl", "count": 2, "distances_Å": {"B–Cl": 1.719}, "bond_order": 1.35, "relaxed_force_constant_N_per_m": 373, "ligand's_intrinsic_charge_e": -0.01}], "angles_degrees": {"Cl–B–Cl": [125]}, "centre's_charge_e": {"intrinsic": 0.02, "Bader": 1.42}, "centre's_intrinsic_spin_population": 0.88, "dipole_moment_D": 0.28, "highest_filled_level_eV": -6.45, "orbital_gap_eV": 4.4, "zero_point_energy_kJ_per_mol": 11.9, "entropy_at_298_K_J_per_mol_K": 270, "strongest_harmonic_infrared_bands_[cm⁻¹,km/mol]": [[282, 1], [703, 19], [1008, 388]], "atoms_Å": "B 0.000 0.000 0.000; Cl -1.614 -0.338 0.486; Cl 0.955 -0.980 -1.041"}}, {"species": "OiPr", "name": "isopropoxyl radical", "formula": "C3H7O", "smiles": "CC(C)[O]", "spin": "doublet", "⟨S²⟩_in_ωB97M-V": 0.754}], "run_times": ["search over shapes, conformers and spins, with the learned potential OrbMol-v2, 3 runs (3 to 14 atoms): 9 to 78 s each on 4 vCPUs (AMD EPYC, Intel Xeon).", "PBE0-D3(BJ) relaxations and vibrations, in the DFT code (14 atoms): 79 s on 8 vCPUs (AMD EPYC).", "single points in four functionals, with PBE0's charges and bond orders, in the DFT code (14 atoms): 77 s on 8 vCPUs (AMD EPYC).", "PBE0-D3(BJ) relaxations and vibrations, in the DFT code, 2 runs (3 to 11 atoms): 35 to 58 s each on 4 vCPUs (AMD EPYC, Intel Xeon).", "single points in four functionals, with PBE0's charges and bond orders, in the DFT code, 2 runs (3 to 11 atoms): 13 to 49 s each on 4 vCPUs (AMD EPYC).", "CCSD(T) in a triple-zeta basis, and MP2 in a quadruple-zeta one, in the DFT code (14 atoms): 97 s on 16 vCPUs (AMD EPYC).", "CCSD(T) in a triple-zeta basis, and MP2 in a quadruple-zeta one, in the DFT code (3 atoms): 8 s on 4 vCPUs (AMD EPYC).", "CCSD(T) in a triple-zeta basis, and MP2 in a quadruple-zeta one, in the DFT code (11 atoms): 95 s on 8 vCPUs (AMD EPYC).", "PBE0-D3(BJ) single points of the two unrelaxed fragments, in the DFT code (11 atoms): 14 s on 4 vCPUs (AMD EPYC)."]}